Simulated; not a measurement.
{"formula": "Cs2RbVOF5", "space_group": "I4mm", "property": "electric field gradients and quadrupole couplings", "method": {"name": "r²SCAN+U (U = 1 eV on V)", "program": "dft", "known_error": "In our tests on 74 crystals, none a known magnet or with a U, 83 quadrupole couplings lay typically 10% from the measured ones, but small ones can be far off, and in four salts with nearly degenerate d orbitals Fe's Mössbauer splittings were mostly 1.6 to 3 times too large."}, "notes": ["The gradients are for atoms at rest. Vzz is the tensor's principal value of largest size. A coupling is the size of eQVzz/h, for the isotope's tabulated quadrupole moment Q (Stone, IAEA, INDC(NDS)-0833, 2021). A site's number counts its element's sites in the structure's order.", "The gradients are those of the magnetic state, whose order, uneven filling of the orbitals or slight distortion can give a site a gradient or an asymmetry that the structure's symmetry forbids. Where it makes a site's atoms differ, the largest is given. An NQR line leaves out the hyperfine field of that order, which would split it.", "The remaining notes are on the crystal's structure and ground state.", "In our tests on five chlorides and bromides, the gap in r²SCAN with a U was up to 1.5 eV too narrow. We have tested no fluoride, whose gap may be several eV too narrow.", "r²SCAN+U can choose the wrong magnetic order, or give one to a crystal that really has none.", "A U can give moments to a compound with one d electron that really has none, as it does the metal SrVO₃, and VO₂, whose ions really pair."], "caution": "The crystal's structure or ground state is in some doubt; see the notes after the results.", "structure": {"cell": {"a": 6.515, "c": 9.13}, "sites": [["Cs", "4b", 0, 0.5, 0], ["Rb", "2a", 0, 0, 0.2497], ["V", "2a", 0, 0, 0.7626], ["O", "2a", 0, 0, 0.9427], ["F", "2a", 0, 0, 0.541], ["F", "8c", 0.2097, 0.2097, 0.7395]], "relaxed_in": "r²SCAN+U (U = 1 eV on V)", "starting_structure": "a calculated one from the Open Quantum Materials Database"}, "values": {"sites": {"Cs": {"Vzz_1e21_V_per_m2": -0.97, "asymmetry": 0.57, "isotope": "133Cs", "quadrupole_coupling_size_MHz": 0.081, "highest_NQR_line_MHz": 0.017}, "Rb": {"Vzz_1e21_V_per_m2": -0.54, "asymmetry": 0.0, "isotope": "87Rb", "quadrupole_coupling_size_MHz": 1.73, "highest_NQR_line_MHz": 0.865}, "V": {"Vzz_1e21_V_per_m2": 0.78, "asymmetry": 0.0, "Vzz_axis": "along c (towards a neighbouring O)", "isotope": "51V", "quadrupole_coupling_size_MHz": 0.975, "highest_NQR_line_MHz": 0.209}, "O": {"Vzz_1e21_V_per_m2": -2.47, "asymmetry": 0.0, "isotope": "17O", "quadrupole_coupling_size_MHz": 1.53, "highest_NQR_line_MHz": 0.458}, "F1": {"Vzz_1e21_V_per_m2": 3.4, "asymmetry": 0.0}, "F2": {"Vzz_1e21_V_per_m2": 6.56, "asymmetry": 0.06}}}, "ground_state": {"method": "r²SCAN+U", "program": "dft", "energy_above_hull_meV_per_atom": 0, "magnetic_order": "ferromagnetic", "kind_of_order_is_decided_in_this_method": false}, "notes_on_the_results": {"notes": ["By Löwdin's projections, V's d orbitals hold 3.09 electrons, and dxy + dx²−y² − (dxz + dyz)/2 − dz² is +0.35, with z along the axis of Vzz. These counts move charge from anions to cations, so they compare only between sites with like neighbours, and to about 0.03 electron. A positive imbalance makes Vzz more positive, but uneven p orbitals, which aren't counted, often outweigh it.", "The remaining notes are on the crystal's structure and ground state.", "The magnetic order is undecided, since the lowest states are too close to rank with confidence.", "The gap depends on the order: in r²SCAN+U and on the same k-points, another state, with opposed spins and no net moment, has a gap that is 0.08 eV wider.", "The electrons with a U may settle in several states, and this is the lowest that a search found in this cell."]}, "run_times": {"this_property": ["r²SCAN+U single point with electric field gradients (10 atoms, 192 k-points, spin-polarised): 48 s on 4 vCPUs (Intel Xeon).", "r²SCAN+U single point (10 atoms, 192 k-points, spin-polarised): 35 s on 4 vCPUs (Intel Xeon).", "Together these used 5.5 vCPU-minutes."]}}